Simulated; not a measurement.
{"formula": "CuSe", "space_group": "P6_3mc", "property": "relaxed structure and formation energy", "method": {"name": "r²SCAN", "program": "dft", "known_error": "On compounds other than oxides and halides in our tests, it missed measured formation enthalpies by 0.06 eV per atom and volumes by 1.6% on average. Its competing phases and elements may have used any of our builds. Put on one zero, their energies agreed within 0.13 meV per atom in nine of ten, but about one magnetic run in fifty ended in another state."}, "notes": ["A learned potential took the relaxation's first steps, and DFT finished it. No distortion of lower symmetry was looked for, except any that an order of spins or orbitals brings, so the crystal may be unstable against one.", "The hull is built from a list of measured and predicted phases of these elements, in the same method. Most of those were relaxed by a learned potential and then loosely by DFT, which in a few left the potential's cell as it was.", "In our tests the cohesive energies of 22 transition metals missed by 0.4 eV per atom on average, and a compound carries its elements' errors in proportion.", "The states at the Fermi level are averaged over about 0.1 eV.", "The formation energy is relative to fcc Cu and trigonal Se."], "structure": {"cell": {"a": 3.764, "c": 6.554}, "sites": [["Cu", "2b", "1/3", "2/3", 0], ["Se", "2b", "1/3", "2/3", 0.3589]], "relaxed_in": "r²SCAN", "before_relaxation": {"source": "a calculated one from the Open Quantum Materials Database", "space_group": "P6_3mc", "cell": {"a": 3.789, "c": 6.665}, "sites": [["Cu", "2b", "1/3", "2/3", 0], ["Se", "2b", "1/3", "2/3", 0.3552]]}}, "values": {"formation_energy_eV_per_atom": -0.173, "energy_above_hull_meV_per_atom": 30, "cohesive_energy_eV_per_atom": 3.38, "band_gap_eV": 0.0, "states_at_fermi_level_per_eV_per_atom": 0.73, "unenhanced_sommerfeld_coefficient_mJ_per_K2_per_mol_of_atoms": 1.72, "density_g_per_cm3": 5.89, "volume_Å3_per_atom": 20.1, "magnetic_order": "none", "dimensions_of_bonding": 3, "is_polar": true, "nearest_neighbours_Å": {"Cu–Se": 2.35}, "neighbours": {"Cu": "4 Se (1 at 2.35 and 3 at 2.36 Å) [CuSe₄ tetrahedron, angles 106 to 113°]", "Se": "4 Cu (1 at 2.35 and 3 at 2.36 Å)"}, "shortest_distances_of_other_pairs_Å": {"Cu–Cu": 3.76}, "lowest_mixture_of_other_formulas": [{"formula": "Cu9Se10", "space_group": "P3m1", "share_of_atoms": 0.792, "formation_energy_eV_per_atom": -0.18, "structure_is_from": "our own calculations"}, {"formula": "Cu3Se2", "space_group": "P-42_1m", "share_of_atoms": 0.208, "formation_energy_eV_per_atom": -0.191, "structure_is_from": "the Materials Project"}], "energy_above_that_mixture_meV_per_atom": 9}, "measured": ["Measured on CuSe (P63/mmc): cohesive energy 603 kJ/mol (heats of formation).", "Measured on CuSe (P63/mmc): cohesive energy 603 kJ/mol, or 3.12 eV per atom (heats of formation).", "Measured on CuSe (klockmannite, P63/mmc): density 6.122 g/cm³ (298 K, X-ray density).", "Measured on CuSe (P63/mmc): density 6 g/cm³.", "Measured on CuSe (P63/mmc): density 5.99 g/cm³ (298 K).", "Measured on CuSe (P63/mmc): formation enthalpy -39.6 kJ/mol (at 298 K, by calorimetry).", "Measured on CuSe (P63/mmc): formation enthalpy -39.5 kJ/mol (298 K).", "Measured on CuSe (α, P63/mmc): formation enthalpy -39.5 kJ/mol (298.15 K, direct synthesis calorimetry).", "Measured on CuSe (P63/mmc): volume 19.31 Å³/atom (diffraction)."], "notes_on_the_results": {"notes": ["Through its 4 Se, Cu shares corners with 12 Cu (Cu–Se–Cu 106 to 113°).", "The crystal lies 30 meV per atom above another structure of this formula, one from our own calculations in space group P-3m1. That structure has a formation energy of −0.203 eV per atom and 19.7 Å³ per atom, and is listed with 8 atoms in its primitive cell. On its own mesh of k-points, that structure's gap is zero in r²SCAN.", "Another structure of this formula, one from the Materials Project in space group Cmcm, lies 11 meV per atom below the crystal.", "No lower state came from starting with parallel or opposed spins."]}, "run_times": {"relaxation_and_ground_state": ["The learned potential PET-MAD, first guess at the structure, which DFT may not use (4 atoms): 12 s on 4 vCPUs (AMD EPYC).", "r²SCAN single point, 9 runs: from 8 s (4 atoms, 144 k-points, spin-polarised) to 29 s (8 atoms, 300 k-points, spin-polarised, light settings) on 4 vCPUs (Intel Xeon), summing to 2.3 min.", "r²SCAN single point (8 atoms, 300 k-points, spin-polarised, light settings): 8 s on 16 vCPUs (Intel Xeon).", "r²SCAN relaxation (4 atoms, 600 k-points, 5 steps): 12 s on 4 vCPUs (Intel Xeon).", "r²SCAN relaxation (4 atoms, 3,000 k-points, 6 steps): 11 s on 16 vCPUs (Intel Xeon).", "r²SCAN single point with band energies (4 atoms, 726 k-points, bands at 216 k-points): 19 s on 4 vCPUs (Intel Xeon).", "Together these used 17 vCPU-minutes."]}}